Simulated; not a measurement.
{"step": "Cu(hfac)(vtms)* → Cu(hfac)* + vtms*", "covered_by": "Al*, 29 in the cell, or 15.9 a nm²", "abbreviations": {"vtms": "vinyltrimethylsilane, SiC5H12", "hfac": "hexafluoroacetylacetonate, C5HO2F6"}, "face": "θ-CuAl₂(001)", "about": "Part of a network of reactions for the thermal atomic layer deposition of CuAl2 on itself. The slab was cut from the crystal at rev-vdW-DF2's lattice (a = 6.044, c = 4.870 Å), and is 7.1 Å thick, with its lowest 55% of atoms held and Al outermost. In rev-vdW-DF2 it had the lowest surface energy of 29 endings of 9 low-index faces that aren't polar, each in its smallest cell, at chemical potentials midway between those of the film's equilibria with its two neighbouring solids. In rev-vdW-DF2's tests of this slab with Cl, CO and an adatom, a finer k-mesh than the energies' moved an energy of adsorption by up to 0.07 eV (5.8%), a wider cell (where the site was the same) by 0.02 eV (1.8%), and more held layers by 0.10 eV (8.0%), where the percentages are of those energies' mean size. The film is taken to be this form of the crystal, though it may grow in another, or be amorphous.", "method": "Plane-wave PAW DFT in our DFT code. rev-vdW-DF2 made the structures and vibrations, from starts that learned potentials proposed, and r²SCAN+rVV10, optB88-vdW and RPBE are single points on those structures. optB88-vdW is close kin to rev-vdW-DF2, so their agreement shows little. RPBE has no dispersion, so it binds large fragments too weakly, to the slab and to each other. A star marks what is adsorbed. Energies are electronic, with no zero-point energy unless they say so. PET-MAD ran with D3 dispersion. The slab is Al80Cu30, with its lowest 60 atoms held, in a cell of 1.83 nm² by 30 Å, with a dipole correction. Its k-mesh is 2×2 shifted for structures and 3×3 for energies, which are extrapolated from a Gaussian smearing of 0.2 eV. Each energy had a search for lower electronic states. rev-vdW-DF2's also tested for a magnet, and the other methods have spin only where it found one. In a bond or a structure the slab's atoms are marked (s) and the layer's (l), and z is from the slab's highest atom under the layer alone. Atoms count as bonded within 1.22 times the sum of their covalent radii plus 0.1 Å, and hollows of different stacking aren't told apart. Wavenumbers are with the slab held still, so by the reduced mass the stretch of a bond to one of its atoms is too low, by up to about half where that atom is much the lighter. The layer is held still too, so the stretch of a heavy atom's bond to one of its light atoms can be several times too low. The layer serves as the surface. Its atoms stay near their places in the lowest arrangement found in which all touch the slab, and none of the slab's moves by over about 1.8 Å. Each energy is taken against that layer alone. Whatever the equation names is added to the whole layer. Whether such a layer would form, or last at a process's temperature, isn't tested here. Each reactant and product is at its lowest found, in a cell of its own with the whole layer. But Cu(hfac)(vtms)* was sought by landing the free molecule, so a lower form may lie behind a barrier. A path may pass through such a form, and the values still count from the given one.", "the_layer_alone_in_rev-vdW-DF2": {"copies_by_their_bonds": {"Al to 4 Al and 1 Cu": 9, "Al to 2 Al": 7, "Al to 1 Al": 7, "no bond to the slab": 3, "Al to 3 Al": 2, "Al to 3 Al and 1 Cu": 1}, "contacts_of_bonding_length_between_copies": {"Al–Al": 73}}, "search": "The learned potential PET-MAD began 32 scans, and refined the lowest. DFT tried 2 of its lowest paths, and a lower one may exist. Moves between sites are taken to be faster than the step.", "known_errors": ["Against 15 barriers of small molecules on Ru, Rh, Ir and NiAl, derived from measurements (three are those of functionals that match molecular beams, one of them RPBE), the mean absolute error was 0.41 eV (46% of the mean size) in rev-vdW-DF2, 0.50 (55%) in r²SCAN+rVV10, 0.35 (39%) in optB88-vdW and 0.16 (18%) in RPBE. On average rev-vdW-DF2 put the 7 from the gas 0.56 eV (77%) too low, the 5 splittings on the surface 0.29 eV (31%) too low and the 3 recombinations 0.28 eV (22%) too high. In rev-vdW-DF2, 29 differences between them of over 0.2 eV (0.87 on average) were 58% off, and 86% had the right sign. So rev-vdW-DF2 missed our pass mark (0.2 eV and 25%, with differences under 50% off and 85% right in sign). RPBE met it. Trends between faces are barely tested. No measured case had a halogen, a precursor or a large ligand, or was on Mo or a silicide.", "In all 26 whole reactions that were checked against tabulated enthalpies (of metal halides, carbonyls and RuO₄), all four methods put the way from the gaseous precursor to the film too far uphill, by a mean 1.6 to 1.9 eV a molecule (47% to 57% of the mean size). Their spread doesn't show this error, and how it's shared among the steps is unknown.", "That check is of clean faces. Among spectators only two values were checked, water's binding among O on Ru and CO's barrier to burning among O on Rh (with 0.44 of a layer, against the measured 0.5), and the mean absolute error was 0.18 eV (20% of the mean size) in rev-vdW-DF2, 0.33 (37%) in r²SCAN+rVV10, 0.18 (21%) in optB88-vdW and 0.27 (30%) in RPBE. These are too few for a pass.", "A lower arrangement may exist. A fragment that is no step's reactant has seldom had such a start.", "Of 161 random states and tops on covered faces, a search twice as long from another seed found one lower by over 0.1 eV for 29 (18%), by 1.12 eV at most, and only a higher one for 25. It found one for 1 of the 2 that had none.", "In 14 random cases with no spin in the narrower cells, VASP's r²SCAN+rVV10 gave the saddles' heights over their two ends within 0.008 eV of this program's on average (1.0% of their mean size), and 0.04 eV at worst."], "outcome": "On the lowest proposed path DFT couldn't converge this step's saddle, so the barrier is only an estimate, which may be too high or too low. The top is no stationary point: DFT relaxed it with its reacting coordinates held where PET-MAD's path was highest, and with springs on any other bond within the adsorbate that was about to part. ", "in_rev-vdW-DF2": {"apart": {"Cu(hfac)(vtms)*": "Cu to 3 Al; O to 1 Al (×2); C to 1 Al"}, "at_the_top": {"bonds_to_the_slab_Å": {"Cu1–Al(l)": [2.41, 2.45, 2.59, 2.72, 3.0], "O20–Al(l)": [1.83], "C21–Al(l)": [2.11], "O25–Al(l)": [1.83]}, "own_bonds_Å": {"C2–C5": 1.34, "C5–Si7": 1.88, "Si7–C8": 1.88, "Si7–C12": 1.88, "Si7–C16": 1.88, "Cu1–O20": 2.07, "O20–C21": 1.45, "C21–C22": 1.48, "C22–C24": 1.35, "Cu1–O25": 2.22, "C24–O25": 1.35, "C24–C26": 1.51, "C26–F27": 1.37, "C26–F28": 1.35, "C26–F29": 1.36, "C21–C30": 1.53, "C30–F31": 1.36, "C30–F32": 1.36, "C30–F33": 1.36}, "bader_charge_e": -2.92, "bader_charges_e": {"Cu1": -0.45, "C2": -0.08, "C5": -0.71, "Si7": 2.79, "C8": -0.71, "C12": -0.71, "C16": -0.7, "O20": -1.28, "C21": -0.01, "C22": -0.04, "C24": 0.56, "O25": -1.33, "C26": 1.71, "F27": -0.64, "F28": -0.63, "F29": -0.62, "C30": 1.7, "F31": -0.66, "F32": -0.64, "F33": -0.62}, "work_function_eV": {"the_layer_alone": 4.29, "with_it": 4.55}, "wavenumbers_cm-1": "33i 9 33 39 41 45 53 57 58 62 64 74 84 99 121 135 147 157 160 171 174 184 189 197 206 209 225 237 246 273 302 315 328 351 364 411 450 465 491 514 520 550 567 590 620 646 653 667 678 681 685 731 741 753 781 831 832 835 845 848 934 938 980 1009 1019 1033 1057 1077 1105 1135 1170 1227 1234 1241 1245 1247 1340 1380 1398 1400 1403 1411 1413 1419 1570 1629 2912 2920 2938 2978 2989 2992 2998 3005 3006 3008 3016 3071 3089"}}, "notes": ["The clean face's top is no saddle.", "Past the top further bonds part, to give Cu* + vtms* + hfac*, so the path doesn't end at the equation's products.", "The two faces' tops are bound in unlike ways, so their difference includes a change of path."], "doubts": ["Some of these results are doubtful; see the notes after them."], "notes_on_the_results": {"doubts": ["Cu(hfac)(vtms)* moves an atom of the slab or the layer by 0.9 Å, so it doesn't simply lie on the face as that was cut.", "In rev-vdW-DF2 1 of 4 starts of Cu(hfac)(vtms)* didn't stay as they were. The lowest of those became Cu(vtms)* + hfac*, 0.31 eV above the given state, which may be short-lived.", "On PET-MAD 16 of 112 starts of Cu(hfac)(vtms)* broke up, so it may split as it lands. Its state is only the lowest that stayed whole.", "On PET-MAD 40 of 112 starts of Cu(hfac)(vtms)* on the clean face broke up, so it may split as it lands. Its state is only the lowest that stayed whole.", "The top moves an atom of the slab or the layer by 1.24 Å, so it doesn't simply lie on the face as that was cut."]}, "run_times": ["a search for a fragment's layers with the learned potential PET-MAD (140 atoms): 4,751 s on 16 vCPUs (AMD EPYC).", "anneals by molecular dynamics, and relaxations with a learned potential, and not DFT (139 atoms): 157 s on one shared H100.", "relaxations with a learned potential, and not DFT (139 atoms): 3 s on one shared H100.", "rev-vdW-DF2 relaxation of a slab in our DFT code, 5 runs (139 atoms): 76 to 296 s each on 16 vCPUs (AMD EPYC, Intel Xeon).", "rev-vdW-DF2 single point on a slab in our DFT code, with a search for lower electronic states, 2 runs (139 atoms): 48 to 547 s each on 16 vCPUs (AMD EPYC, Intel Xeon).", "a search for a fragment's poses with the learned potential PET-MAD (172 atoms): 3,271 s on 16 vCPUs (Intel Xeon).", "a search for a step's saddles with the learned potential PET-MAD (172 atoms): 2,856 s on 16 vCPUs (AMD EPYC).", "rev-vdW-DF2 search for a saddle and its ends in our DFT code, with the learned potential PET-MAD choosing the steps (172 atoms): 6,154 s on 16 vCPUs (AMD EPYC).", "a run of our DFT code that needed more memory, 2 runs (139 to 172 atoms): 433 to 458 s each on 16 vCPUs (AMD EPYC, Intel Xeon).", "rev-vdW-DF2 single point on a slab in our DFT code, with a search for lower electronic states, 2 runs (139 to 172 atoms): 211 to 433 s each on 32 vCPUs (Intel Xeon).", "r²SCAN+rVV10 single point on a slab in our DFT code, with a search for lower electronic states, 2 runs (139 to 172 atoms): 388 to 434 s each on 16 vCPUs (AMD EPYC, Intel Xeon).", "optB88-vdW single point on a slab in our DFT code, with a search for lower electronic states, 2 runs (139 to 172 atoms): 80 to 170 s each on 16 vCPUs (AMD EPYC).", "RPBE single point on a slab in our DFT code, with a search for lower electronic states, 2 runs (139 to 172 atoms): 138 to 186 s each on 16 vCPUs (AMD EPYC, Intel Xeon).", "rev-vdW-DF2 force constants of an adsorbate by finite differences in our DFT code, 6 runs (172 atoms): 766 to 4,580 s each on 16 vCPUs (AMD EPYC, Intel Xeon)."]}